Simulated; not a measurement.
{"material": "monolayer ZrNCl on Ru(10-10)", "family": "contacts to monolayer semiconductors", "design": {"channel": "ZrNCl", "contact": "Ru", "face": "(10-10)"}, "system": "monolayer ZrNCl on Ru(10-10)", "channel": "ZrNCl", "contact": "Ru", "contact_structure": "hcp", "contact_face": "(10-10)", "method": "One unstrained sheet on a slab of the contact, relaxed in r²SCAN+rVV10 by our DFT code, with 0.1 eV of Gaussian smearing, from a structure that the learned potential PET-MAD had chosen and relaxed. The free sheet's HSE06 band edges, with spin–orbit shifts from r²SCAN in VASP, are placed by the electrostatic potential at the sheet's innermost atoms. The values are the cells' weighted mean.", "check_against_measurements": {"summary": "Against published spectra of 18 monolayers on clean conductors (such as those of Bruix et al.), hole barriers were 0.20 eV off (root mean square, and 0.64 at worst), and the change from one channel to another 0.13 eV off, while three monolayer transistors' electron barriers (Xing et al. and Liu et al.) were 0.16 to 0.63 eV under the calculated ones. The change from one contact to another is much less sure: in those spectra it was 0.23 eV off, no better than predicting no change (0.20), and in devices, mostly of thicker flakes that were calculated as one sheet, it was 0.34 eV off against 0.42, a gain that rests on one laboratory's series, with only 5 of 14 large calculated changes measured at half their size or more. One more measured contact gave no result, as its relaxation didn't settle. A later comparison, with one spectrum each of MoSSe, WSSe, PtTe₂, phosphorene, arsenene and PbI₂ (such as that of Sakano et al.), was worse: their hole barriers were 0.38 eV off (0.73 for phosphorene), and a change of channel 0.41 eV, against 0.73 for predicting none. Beyond those, only the dichalcogenides of Mo and W, PtSe₂, InSe and GaSe were compared. The other properties, the metallic compounds and most of the other contacts weren't.", "properties": {"electron barrier": {"bar": "missed, with an error of 0.23 eV in a change of contact in spectra, against 0.20 for predicting no change, though it met the bar in devices and, over all the spectra, for a change of channel", "least_change_taken_as_resolved": "0.45 eV"}, "hole barrier": {"bar": "missed, with an error of 0.23 eV in a change of contact in spectra, against 0.20 for predicting no change, though it met the bar in devices and, over all the spectra, for a change of channel", "least_change_taken_as_resolved": "0.45 eV"}}, "failed": {"a barrier's change between two contacts, against spectra": "an error in a change of 0.23 eV, against a bar of 0.40 and 0.20 for predicting no change, though it beat that against devices"}}, "limits": "This is an ideal, clean and static contact to an undoped sheet, unlike a metal that is evaporated straight onto one. The free sheet's edges are moved rigidly, which leaves out the contact's screening of the gap and the mixing of their states. Barriers read from transistors can be far lower. Only pure Fe, Co and Ni have spin, and no charge density wave is looked for, though a contact's free top layer can relax into one. The sheet can shift one thin slab's work function by up to about 0.3 eV.", "caution": "Some of these results are doubtful; see the notes after them.", "definitions": "The electron barrier is the sheet's conduction edge less the Fermi level, and the hole barrier the Fermi level less its valence edge. The spacing is between the two facing planes of atoms. The work of separation parts the two without letting either relax.", "free_sheet": {"structure": "β", "lattice_A": [3.604, 3.604], "ionisation_energy_eV": 7.379, "electron_affinity_eV": 4.498}, "values": {"electron_barrier_eV": 0.085, "hole_barrier_eV": 2.797, "work_function_of_slab_underside_eV": 4.864, "vacuum_level_change_on_adding_sheet_eV": -0.182, "rigid_work_of_separation_J_per_m2": 0.597, "spacing_between_outer_planes_A": 2.589}, "cells": [{"contact_thickness": "8 planes", "contact_strains": [0.0024, -0.0215], "area_A2": 134.96, "weight": 0.5, "values": {"electron_barrier_eV": 0.083, "hole_barrier_eV": 2.798, "work_function_of_slab_underside_eV": 4.867, "vacuum_level_change_on_adding_sheet_eV": -0.185, "rigid_work_of_separation_J_per_m2": 0.612, "spacing_between_outer_planes_A": 2.587}, "largest_force_eV_per_A": 0.026, "structure_from_learned_potential": {"cell_A": [[-5.405, -9.363, 0.0], [10.811, -6.242, 0.0], [0.0, 0.0, 30.616]], "symbols": ["Zr", "Zr", "N", "N", "Cl", "Cl", "Zr", "Zr", "N", "N", "Cl", "Cl", "Zr", "Zr", "N", "N", "Cl", "Cl", "Zr", "Zr", "N", "N", "Cl", "Cl", "Zr", "Zr", "N", "N", "Cl", "Cl", "Zr", "Zr", "N", "N", "Cl", "Cl", "Zr", "Zr", "N", "N", "Cl", "Cl", "Zr", "Zr", "N", "N", "Cl", "Cl", "Zr", "Zr", "N", "N", "Cl", "Cl", "Zr", "Zr", "N", "N", "Cl", "Cl", "Zr", "Zr", "N", "N", "Cl", "Cl", "Zr", "Zr", "N", "N", "Cl", "Cl", "Ru", "Ru", "Ru", "Ru", "Ru", "Ru", "Ru", "Ru", "Ru", "Ru", "Ru", "Ru", "Ru", "Ru", "Ru", "Ru", "Ru", "Ru", "Ru", "Ru", "Ru", "Ru", "Ru", "Ru", "Ru", "Ru", "Ru", "Ru", "Ru", "Ru", "Ru", "Ru", "Ru", "Ru", "Ru", "Ru", "Ru", "Ru", "Ru", "Ru", "Ru", "Ru", "Ru", "Ru", "Ru", "Ru", "Ru", "Ru", "Ru", "Ru", "Ru", "Ru", "Ru", "Ru", "Ru", "Ru", "Ru", "Ru", "Ru", "Ru", "Ru", "Ru", "Ru", "Ru", "Ru", "Ru", "Ru", "Ru", "Ru", "Ru", "Ru", "Ru", "Ru", "Ru", "Ru", "Ru", "Ru", "Ru", "Ru", "Ru", "Ru", "Ru", "Ru", "Ru", "Ru", "Ru", "Ru", "Ru", "Ru", "Ru", "Ru", "Ru", "Ru", "Ru", "Ru", "Ru"], "positions_A": [[-0.672, -17.655, 21.808], [1.144, -16.626, 19.22], [-0.67, -17.654, 19.625], [1.137, -16.623, 21.364], [-0.697, -15.568, 23.592], [-0.564, -15.614, 17.261], [-2.473, -14.537, 21.767], [-0.649, -13.508, 19.17], [-2.47, -14.545, 19.529], [-0.686, -13.492, 21.313], [-2.482, -12.458, 23.572], [-2.436, -12.442, 17.195], [4.74, -20.783, 21.778], [6.534, -19.738, 19.164], [4.741, -20.772, 19.55], [6.543, -19.746, 21.296], [4.762, -18.722, 23.592], [4.658, -18.62, 17.237], [2.944, -17.668, 21.82], [4.719, -16.614, 19.2], [2.942, -17.672, 19.638], [4.752, -16.633, 21.348], [2.941, -15.59, 23.616], [2.935, -15.583, 17.429], [1.127, -14.538, 21.809], [2.942, -13.511, 19.224], [1.127, -14.54, 19.629], [2.936, -13.506, 21.366], [1.104, -12.448, 23.593], [1.197, -12.548, 17.275], [-0.673, -11.416, 21.769], [1.15, -10.382, 19.184], [-0.663, -11.416, 19.542], [1.121, -10.373, 21.319], [-0.682, -9.335, 23.57], [-0.647, -9.313, 17.219], [6.545, -17.666, 21.779], [8.333, -16.623, 19.161], [6.54, -17.668, 19.555], [8.341, -16.624, 21.296], [6.563, -15.601, 23.594], [6.424, -15.58, 17.244], [4.746, -14.547, 21.822], [6.517, -13.489, 19.201], [4.746, -14.545, 19.64], [6.552, -13.51, 21.349], [4.741, -12.467, 23.616], [4.728, -12.453, 17.404], [2.93, -11.419, 21.81], [4.741, -10.383, 19.225], [2.928, -11.424, 19.623], [4.734, -10.379, 21.364], [2.906, -9.325, 23.591], [2.996, -9.36, 17.329], [1.124, -8.292, 21.772], [2.945, -7.275, 19.18], [1.124, -8.297, 19.564], [2.922, -7.251, 21.316], [1.12, -6.216, 23.57], [1.109, -6.276, 17.212], [8.342, -14.543, 21.777], [10.13, -13.494, 19.158], [8.331, -14.548, 19.543], [10.132, -13.497, 21.295], [8.363, -12.478, 23.596], [8.279, -12.402, 17.284], [6.546, -11.425, 21.823], [8.319, -10.372, 19.201], [6.538, -11.424, 19.644], [8.352, -10.392, 21.348], [6.544, -9.346, 23.615], [6.527, -9.343, 17.412], [3.158, -11.18, 14.619], [-0.46, -9.11, 14.689], [-4.05, -7.017, 14.624], [4.495, -8.847, 14.633], [0.91, -6.742, 14.675], [-2.701, -4.695, 14.643], [5.831, -6.494, 14.682], [2.255, -4.412, 14.616], [-1.336, -2.36, 14.687], [7.193, -4.138, 14.673], [3.592, -2.098, 14.637], [0.026, 0.004, 14.68], [0.675, -11.306, 13.932], [-2.919, -9.233, 13.931], [4.278, -13.402, 13.94], [2.019, -8.968, 13.932], [-1.564, -6.899, 13.929], [5.636, -11.051, 13.938], [3.378, -6.635, 13.93], [-0.225, -4.555, 13.93], [6.989, -8.708, 13.941], [4.738, -4.294, 13.926], [1.123, -2.207, 13.927], [8.337, -6.373, 13.942], [2.478, -12.353, 12.4], [-1.126, -10.273, 12.4], [-4.73, -8.192, 12.4], [3.829, -10.013, 12.4], [0.225, -7.932, 12.4], [-3.378, -5.852, 12.4], [5.18, -7.672, 12.4], [1.577, -5.592, 12.4], [-2.027, -3.511, 12.4], [6.532, -5.332, 12.4], [2.928, -3.251, 12.4], [-0.676, -1.17, 12.4], [5.406, -3.121, 11.608], [1.802, -1.04, 11.608], [9.009, -5.201, 11.608], [1.351, -10.143, 11.608], [-2.252, -8.062, 11.608], [4.955, -12.223, 11.608], [2.703, -7.802, 11.608], [-0.901, -5.722, 11.608], [6.306, -9.883, 11.608], [4.054, -5.462, 11.608], [0.45, -3.381, 11.608], [7.658, -7.542, 11.608], [7.207, -4.161, 10.012], [3.604, -2.081, 10.012], [0.0, 0.0, 10.012], [3.153, -11.183, 10.012], [-0.45, -9.102, 10.012], [-4.054, -7.022, 10.012], [4.505, -8.842, 10.012], [0.901, -6.762, 10.012], [-2.703, -4.681, 10.012], [5.856, -6.502, 10.012], [2.252, -4.421, 10.012], [-1.351, -2.341, 10.012], [4.73, -4.291, 9.232], [1.126, -2.211, 9.232], [8.333, -6.372, 9.232], [0.676, -11.313, 9.232], [-2.928, -9.232, 9.232], [4.279, -13.394, 9.232], [2.027, -8.972, 9.232], [-1.577, -6.892, 9.232], [5.631, -11.053, 9.232], [3.378, -6.632, 9.232], [-0.225, -4.551, 9.232], [6.982, -8.712, 9.232], [6.532, -5.332, 7.696], [2.928, -3.251, 7.696], [-0.676, -1.17, 7.696], [2.478, -12.353, 7.696], [-1.126, -10.273, 7.696], [-4.73, -8.192, 7.696], [3.829, -10.013, 7.696], [0.225, -7.932, 7.696], [-3.378, -5.852, 7.696], [5.18, -7.672, 7.696], [1.577, -5.592, 7.696], [-2.027, -3.511, 7.696], [4.054, -5.462, 7.0], [0.45, -3.381, 7.0], [7.658, -7.542, 7.0], [5.406, -3.121, 7.0], [1.802, -1.04, 7.0], [9.009, -5.201, 7.0], [1.351, -10.143, 7.0], [-2.252, -8.062, 7.0], [4.955, -12.223, 7.0], [2.703, -7.802, 7.0], [-0.901, -5.722, 7.0], [6.306, -9.883, 7.0]]}, "structure_after_dft": {"cell_A": [[-5.405, -9.363, 0.0], [10.811, -6.242, 0.0], [0.0, 0.0, 30.616]], "symbols": ["Zr", "Zr", "N", "N", "Cl", "Cl", "Zr", "Zr", "N", "N", "Cl", "Cl", "Zr", "Zr", "N", "N", "Cl", "Cl", "Zr", "Zr", "N", "N", "Cl", "Cl", "Zr", "Zr", "N", "N", "Cl", "Cl", "Zr", "Zr", "N", "N", "Cl", "Cl", "Zr", "Zr", "N", "N", "Cl", "Cl", "Zr", "Zr", "N", "N", "Cl", "Cl", "Zr", "Zr", "N", "N", "Cl", "Cl", "Zr", "Zr", "N", "N", "Cl", "Cl", "Zr", "Zr", "N", "N", "Cl", "Cl", "Zr", "Zr", "N", "N", "Cl", "Cl", "Ru", "Ru", "Ru", "Ru", "Ru", "Ru", "Ru", "Ru", "Ru", "Ru", "Ru", "Ru", "Ru", "Ru", "Ru", "Ru", "Ru", "Ru", "Ru", "Ru", "Ru", "Ru", "Ru", "Ru", "Ru", "Ru", "Ru", "Ru", "Ru", "Ru", "Ru", "Ru", "Ru", "Ru", "Ru", "Ru", "Ru", "Ru", "Ru", "Ru", "Ru", "Ru", "Ru", "Ru", "Ru", "Ru", "Ru", "Ru", "Ru", "Ru", "Ru", "Ru", "Ru", "Ru", "Ru", "Ru", "Ru", "Ru", "Ru", "Ru", "Ru", "Ru", "Ru", "Ru", "Ru", "Ru", "Ru", "Ru", "Ru", "Ru", "Ru", "Ru", "Ru", "Ru", "Ru", "Ru", "Ru", "Ru", "Ru", "Ru", "Ru", "Ru", "Ru", "Ru", "Ru", "Ru", "Ru", "Ru", "Ru", "Ru", "Ru", "Ru", "Ru", "Ru", "Ru", "Ru"], "positions_A": [[-0.67, -17.654, 21.763], [1.151, -16.625, 19.182], [-0.664, -17.655, 19.594], [1.14, -16.62, 21.334], [-0.693, -15.561, 23.551], [-0.562, -15.612, 17.247], [-2.47, -14.536, 21.713], [-0.643, -13.509, 19.128], [-2.465, -14.54, 19.498], [-0.676, -13.493, 21.275], [-2.473, -12.456, 23.523], [-2.426, -12.458, 17.159], [4.744, -20.782, 21.726], [6.538, -19.737, 19.122], [4.738, -20.772, 19.52], [6.547, -19.742, 21.256], [4.772, -18.718, 23.549], [4.657, -18.63, 17.236], [2.946, -17.664, 21.776], [4.724, -16.609, 19.163], [2.943, -17.663, 19.611], [4.754, -16.626, 21.316], [2.948, -15.584, 23.577], [2.939, -15.58, 17.382], [1.131, -14.536, 21.762], [2.948, -13.508, 19.181], [1.137, -14.54, 19.597], [2.939, -13.5, 21.332], [1.108, -12.444, 23.551], [1.208, -12.541, 17.253], [-0.67, -11.417, 21.715], [1.156, -10.382, 19.146], [-0.66, -11.42, 19.51], [1.128, -10.374, 21.284], [-0.675, -9.335, 23.525], [-0.646, -9.319, 17.228], [6.548, -17.663, 21.724], [8.339, -16.62, 19.12], [6.542, -17.662, 19.519], [8.346, -16.622, 21.257], [6.573, -15.597, 23.548], [6.437, -15.554, 17.235], [4.747, -14.543, 21.775], [6.522, -13.485, 19.165], [4.744, -14.54, 19.61], [6.553, -13.503, 21.316], [4.746, -12.462, 23.577], [4.734, -12.452, 17.368], [2.933, -11.416, 21.762], [4.749, -10.381, 19.184], [2.935, -11.419, 19.59], [4.738, -10.376, 21.332], [2.911, -9.321, 23.553], [3.014, -9.365, 17.284], [1.129, -8.292, 21.722], [2.952, -7.273, 19.14], [1.137, -8.297, 19.532], [2.93, -7.249, 21.282], [1.13, -6.21, 23.525], [1.125, -6.262, 17.21], [8.346, -14.542, 21.724], [10.139, -13.494, 19.122], [8.332, -14.54, 19.518], [10.141, -13.496, 21.262], [8.371, -12.475, 23.55], [8.275, -12.405, 17.253], [6.547, -11.421, 21.777], [8.324, -10.368, 19.166], [6.542, -11.418, 19.612], [8.354, -10.385, 21.317], [6.548, -9.341, 23.577], [6.536, -9.336, 17.374], [3.16, -11.181, 14.657], [-0.457, -9.111, 14.704], [-4.051, -7.016, 14.652], [4.496, -8.849, 14.668], [0.907, -6.747, 14.692], [-2.702, -4.697, 14.667], [5.829, -6.496, 14.714], [2.256, -4.413, 14.638], [-1.338, -2.36, 14.716], [7.194, -4.137, 14.704], [3.593, -2.096, 14.658], [0.026, 0.004, 14.707], [0.675, -11.308, 13.951], [-2.924, -9.232, 13.949], [4.275, -13.4, 13.97], [2.016, -8.968, 13.955], [-1.566, -6.9, 13.952], [5.631, -11.05, 13.96], [3.38, -6.636, 13.949], [-0.229, -4.55, 13.948], [6.984, -8.708, 13.976], [4.741, -4.298, 13.945], [1.113, -2.204, 13.945], [8.334, -6.372, 13.985], [2.478, -12.353, 12.425], [-1.126, -10.273, 12.425], [-4.73, -8.192, 12.425], [3.829, -10.013, 12.425], [0.225, -7.932, 12.425], [-3.378, -5.852, 12.425], [5.18, -7.672, 12.425], [1.577, -5.592, 12.425], [-2.027, -3.511, 12.425], [6.532, -5.332, 12.425], [2.928, -3.251, 12.425], [-0.676, -1.17, 12.425], [5.406, -3.121, 11.655], [1.802, -1.04, 11.655], [9.009, -5.201, 11.655], [1.351, -10.143, 11.655], [-2.252, -8.062, 11.655], [4.955, -12.223, 11.655], [2.703, -7.802, 11.655], [-0.901, -5.722, 11.655], [6.306, -9.883, 11.655], [4.054, -5.462, 11.655], [0.45, -3.381, 11.655], [7.658, -7.542, 11.655], [7.207, -4.161, 10.034], [3.604, -2.081, 10.034], [0.0, 0.0, 10.034], [3.153, -11.183, 10.034], [-0.45, -9.102, 10.034], [-4.054, -7.022, 10.034], [4.505, -8.842, 10.034], [0.901, -6.762, 10.034], [-2.703, -4.681, 10.034], [5.856, -6.502, 10.034], [2.252, -4.421, 10.034], [-1.351, -2.341, 10.034], [4.73, -4.291, 9.263], [1.126, -2.211, 9.263], [8.333, -6.372, 9.263], [0.676, -11.313, 9.263], [-2.928, -9.232, 9.263], [4.279, -13.394, 9.263], [2.027, -8.972, 9.263], [-1.577, -6.892, 9.263], [5.631, -11.053, 9.263], [3.378, -6.632, 9.263], [-0.225, -4.551, 9.263], [6.982, -8.712, 9.263], [6.532, -5.332, 7.714], [2.928, -3.251, 7.714], [-0.676, -1.17, 7.714], [2.478, -12.353, 7.714], [-1.126, -10.273, 7.714], [-4.73, -8.192, 7.714], [3.829, -10.013, 7.714], [0.225, -7.932, 7.714], [-3.378, -5.852, 7.714], [5.18, -7.672, 7.714], [1.577, -5.592, 7.714], [-2.027, -3.511, 7.714], [4.054, -5.462, 7.007], [0.45, -3.381, 7.007], [7.658, -7.542, 7.007], [5.406, -3.121, 7.007], [1.802, -1.04, 7.007], [9.009, -5.201, 7.007], [1.351, -10.143, 7.007], [-2.252, -8.062, 7.007], [4.955, -12.223, 7.007], [2.703, -7.802, 7.007], [-0.901, -5.722, 7.007], [6.306, -9.883, 7.007]]}}, {"contact_thickness": "10 planes", "contact_strains": [0.0024, -0.0215], "area_A2": 134.96, "weight": 0.5, "values": {"electron_barrier_eV": 0.086, "hole_barrier_eV": 2.795, "work_function_of_slab_underside_eV": 4.862, "vacuum_level_change_on_adding_sheet_eV": -0.179, "rigid_work_of_separation_J_per_m2": 0.582, "spacing_between_outer_planes_A": 2.591}, "largest_force_eV_per_A": 0.037, "structure_from_learned_potential": {"cell_A": [[-5.405, -9.363, 0.0], [10.811, -6.242, 0.0], [0.0, 0.0, 32.977]], "symbols": ["Zr", "Zr", "N", "N", "Cl", "Cl", "Zr", "Zr", "N", "N", "Cl", "Cl", "Zr", "Zr", "N", "N", "Cl", "Cl", "Zr", "Zr", "N", "N", "Cl", "Cl", "Zr", "Zr", "N", "N", "Cl", "Cl", "Zr", "Zr", "N", "N", "Cl", "Cl", "Zr", "Zr", "N", "N", "Cl", "Cl", "Zr", "Zr", "N", "N", "Cl", "Cl", "Zr", "Zr", "N", "N", "Cl", "Cl", "Zr", "Zr", "N", "N", "Cl", "Cl", "Zr", "Zr", "N", "N", "Cl", "Cl", "Zr", "Zr", "N", "N", "Cl", "Cl", "Ru", "Ru", "Ru", "Ru", "Ru", "Ru", "Ru", "Ru", "Ru", "Ru", "Ru", "Ru", "Ru", "Ru", "Ru", "Ru", "Ru", "Ru", "Ru", "Ru", "Ru", "Ru", "Ru", "Ru", "Ru", "Ru", "Ru", "Ru", "Ru", "Ru", "Ru", "Ru", "Ru", "Ru", "Ru", "Ru", "Ru", "Ru", "Ru", "Ru", "Ru", "Ru", "Ru", "Ru", "Ru", "Ru", "Ru", "Ru", "Ru", "Ru", "Ru", "Ru", "Ru", "Ru", "Ru", "Ru", "Ru", "Ru", "Ru", "Ru", "Ru", "Ru", "Ru", "Ru", "Ru", "Ru", "Ru", "Ru", "Ru", "Ru", "Ru", "Ru", "Ru", "Ru", "Ru", "Ru", "Ru", "Ru", "Ru", "Ru", "Ru", "Ru", "Ru", "Ru", "Ru", "Ru", "Ru", "Ru", "Ru", "Ru", "Ru", "Ru", "Ru", "Ru", "Ru", "Ru", "Ru", "Ru", "Ru", "Ru", "Ru", "Ru", "Ru", "Ru", "Ru", "Ru", "Ru", "Ru", "Ru", "Ru", "Ru", "Ru", "Ru", "Ru", "Ru", "Ru", "Ru", "Ru", "Ru", "Ru"], "positions_A": [[5.258, -20.217, 24.141], [7.039, -19.17, 21.52], [5.252, -20.216, 21.923], [7.056, -19.177, 23.655], [5.279, -18.154, 25.956], [5.144, -18.112, 19.623], [3.457, -17.098, 24.184], [5.232, -16.041, 21.566], [3.458, -17.097, 22.004], [5.262, -16.059, 23.716], [3.445, -15.014, 25.977], [3.458, -15.014, 19.764], [10.652, -23.331, 24.158], [12.473, -22.307, 21.574], [10.657, -23.335, 21.971], [12.459, -22.296, 23.718], [10.625, -21.24, 25.94], [10.72, -21.341, 19.603], [8.853, -20.213, 24.115], [10.674, -19.176, 21.528], [8.856, -20.211, 21.879], [10.645, -19.167, 23.661], [8.851, -18.138, 25.923], [8.86, -18.076, 19.57], [7.057, -17.096, 24.142], [8.837, -16.044, 21.518], [7.044, -17.1, 21.921], [8.852, -16.052, 23.658], [7.078, -15.03, 25.958], [6.985, -14.976, 19.677], [5.257, -13.975, 24.186], [7.031, -12.923, 21.566], [5.252, -13.974, 22.009], [7.062, -12.94, 23.716], [5.247, -11.892, 25.977], [5.254, -11.901, 19.762], [12.451, -20.211, 24.16], [14.27, -19.18, 21.578], [12.452, -20.218, 21.969], [14.255, -19.172, 23.72], [12.425, -18.117, 25.943], [12.522, -18.172, 19.656], [10.65, -17.088, 24.122], [12.468, -16.067, 21.528], [10.651, -17.09, 21.903], [12.446, -16.048, 23.661], [10.656, -15.012, 25.923], [10.609, -15.046, 19.571], [8.86, -13.973, 24.142], [10.644, -12.923, 21.519], [8.854, -13.963, 21.921], [10.66, -12.935, 23.655], [8.883, -11.911, 25.956], [8.783, -11.809, 19.625], [7.061, -10.855, 24.184], [8.837, -9.802, 21.566], [7.059, -10.859, 22.004], [8.866, -9.819, 23.715], [7.052, -8.774, 25.976], [7.064, -8.779, 19.78], [14.255, -17.086, 24.16], [16.08, -16.06, 21.574], [14.259, -17.087, 21.97], [16.063, -16.054, 23.718], [14.229, -14.997, 25.94], [14.365, -15.024, 19.605], [12.458, -13.969, 24.115], [14.279, -12.944, 21.517], [12.455, -13.976, 21.879], [14.251, -12.928, 23.655], [12.46, -11.896, 25.92], [12.45, -11.887, 19.539], [3.145, -11.187, 16.978], [-0.441, -9.087, 17.041], [-4.056, -7.028, 16.989], [4.482, -8.841, 17.032], [0.91, -6.748, 16.987], [-2.685, -4.703, 17.034], [5.844, -6.48, 17.034], [2.246, -4.435, 16.986], [-1.323, -2.343, 17.035], [7.208, -4.15, 16.981], [3.596, -2.095, 17.04], [0.006, 0.006, 16.99], [0.668, -11.306, 16.285], [-2.914, -9.239, 16.285], [4.284, -13.394, 16.294], [2.026, -8.972, 16.286], [-1.571, -6.9, 16.286], [5.64, -11.047, 16.294], [3.387, -6.635, 16.279], [-0.224, -4.55, 16.282], [6.986, -8.713, 16.297], [4.731, -4.287, 16.285], [1.137, -2.21, 16.286], [8.335, -6.379, 16.295], [2.478, -12.353, 14.757], [-1.126, -10.273, 14.757], [-4.73, -8.192, 14.757], [3.829, -10.013, 14.757], [0.225, -7.932, 14.757], [-3.378, -5.852, 14.757], [5.18, -7.672, 14.757], [1.577, -5.592, 14.757], [-2.027, -3.511, 14.757], [6.532, -5.332, 14.757], [2.928, -3.251, 14.757], [-0.676, -1.17, 14.757], [5.406, -3.121, 13.961], [1.802, -1.04, 13.961], [9.009, -5.201, 13.961], [1.351, -10.143, 13.961], [-2.252, -8.062, 13.961], [4.955, -12.223, 13.961], [2.703, -7.802, 13.961], [-0.901, -5.722, 13.961], [6.306, -9.883, 13.961], [4.054, -5.462, 13.961], [0.45, -3.381, 13.961], [7.658, -7.542, 13.961], [7.207, -4.161, 12.38], [3.604, -2.081, 12.38], [0.0, 0.0, 12.38], [3.153, -11.183, 12.38], [-0.45, -9.102, 12.38], [-4.054, -7.022, 12.38], [4.505, -8.842, 12.38], [0.901, -6.762, 12.38], [-2.703, -4.681, 12.38], [5.856, -6.502, 12.38], [2.252, -4.421, 12.38], [-1.351, -2.341, 12.38], [4.73, -4.291, 11.604], [1.126, -2.211, 11.604], [8.333, -6.372, 11.604], [0.676, -11.313, 11.604], [-2.928, -9.232, 11.604], [4.279, -13.394, 11.604], [2.027, -8.972, 11.604], [-1.577, -6.892, 11.604], [5.631, -11.053, 11.604], [3.378, -6.632, 11.604], [-0.225, -4.551, 11.604], [6.982, -8.712, 11.604], [6.532, -5.332, 10.016], [2.928, -3.251, 10.016], [-0.676, -1.17, 10.016], [2.478, -12.353, 10.016], [-1.126, -10.273, 10.016], [-4.73, -8.192, 10.016], [3.829, -10.013, 10.016], [0.225, -7.932, 10.016], [-3.378, -5.852, 10.016], [5.18, -7.672, 10.016], [1.577, -5.592, 10.016], [-2.027, -3.511, 10.016], [4.054, -5.462, 9.228], [0.45, -3.381, 9.228], [7.658, -7.542, 9.228], [5.406, -3.121, 9.228], [1.802, -1.04, 9.228], [9.009, -5.201, 9.228], [1.351, -10.143, 9.228], [-2.252, -8.062, 9.228], [4.955, -12.223, 9.228], [2.703, -7.802, 9.228], [-0.901, -5.722, 9.228], [6.306, -9.883, 9.228], [5.856, -6.502, 7.696], [2.252, -4.421, 7.696], [-1.351, -2.341, 7.696], [7.207, -4.161, 7.696], [3.604, -2.081, 7.696], [0.0, 0.0, 7.696], [3.153, -11.183, 7.696], [-0.45, -9.102, 7.696], [-4.054, -7.022, 7.696], [4.505, -8.842, 7.696], [0.901, -6.762, 7.696], [-2.703, -4.681, 7.696], [3.378, -6.632, 7.0], [-0.225, -4.551, 7.0], [6.982, -8.712, 7.0], [4.73, -4.291, 7.0], [1.126, -2.211, 7.0], [8.333, -6.372, 7.0], [0.676, -11.313, 7.0], [-2.928, -9.232, 7.0], [4.279, -13.394, 7.0], [2.027, -8.972, 7.0], [-1.577, -6.892, 7.0], [5.631, -11.053, 7.0]]}, "structure_after_dft": {"cell_A": [[-5.405, -9.363, 0.0], [10.811, -6.242, 0.0], [0.0, 0.0, 32.977]], "symbols": ["Zr", "Zr", "N", "N", "Cl", "Cl", "Zr", "Zr", "N", "N", "Cl", "Cl", "Zr", "Zr", "N", "N", "Cl", "Cl", "Zr", "Zr", "N", "N", "Cl", "Cl", "Zr", "Zr", "N", "N", "Cl", "Cl", "Zr", "Zr", "N", "N", "Cl", "Cl", "Zr", "Zr", "N", "N", "Cl", "Cl", "Zr", "Zr", "N", "N", "Cl", "Cl", "Zr", "Zr", "N", "N", "Cl", "Cl", "Zr", "Zr", "N", "N", "Cl", "Cl", "Zr", "Zr", "N", "N", "Cl", "Cl", "Zr", "Zr", "N", "N", "Cl", "Cl", "Ru", "Ru", "Ru", "Ru", "Ru", "Ru", "Ru", "Ru", "Ru", "Ru", "Ru", "Ru", "Ru", "Ru", "Ru", "Ru", "Ru", "Ru", "Ru", "Ru", "Ru", "Ru", "Ru", "Ru", "Ru", "Ru", "Ru", "Ru", "Ru", "Ru", "Ru", "Ru", "Ru", "Ru", "Ru", "Ru", "Ru", "Ru", "Ru", "Ru", "Ru", "Ru", "Ru", "Ru", "Ru", "Ru", "Ru", "Ru", "Ru", "Ru", "Ru", "Ru", "Ru", "Ru", "Ru", "Ru", "Ru", "Ru", "Ru", "Ru", "Ru", "Ru", "Ru", "Ru", "Ru", "Ru", "Ru", "Ru", "Ru", "Ru", "Ru", "Ru", "Ru", "Ru", "Ru", "Ru", "Ru", "Ru", "Ru", "Ru", "Ru", "Ru", "Ru", "Ru", "Ru", "Ru", "Ru", "Ru", "Ru", "Ru", "Ru", "Ru", "Ru", "Ru", "Ru", "Ru", "Ru", "Ru", "Ru", "Ru", "Ru", "Ru", "Ru", "Ru", "Ru", "Ru", "Ru", "Ru", "Ru", "Ru", "Ru", "Ru", "Ru", "Ru", "Ru", "Ru", "Ru", "Ru", "Ru", "Ru"], "positions_A": [[5.244, -20.217, 24.098], [7.031, -19.172, 21.491], [5.238, -20.214, 21.898], [7.044, -19.178, 23.63], [5.267, -18.15, 25.919], [5.142, -18.104, 19.617], [3.441, -17.096, 24.141], [5.223, -16.043, 21.534], [3.44, -17.094, 21.977], [5.248, -16.057, 23.687], [3.436, -15.012, 25.939], [3.445, -15.011, 19.728], [10.637, -23.331, 24.12], [12.458, -22.305, 21.541], [10.644, -23.334, 21.952], [12.445, -22.295, 23.691], [10.617, -21.24, 25.912], [10.702, -21.326, 19.604], [8.838, -20.214, 24.079], [10.66, -19.176, 21.504], [8.842, -20.215, 21.866], [10.634, -19.17, 23.643], [8.839, -18.135, 25.894], [8.851, -18.096, 19.585], [7.043, -17.097, 24.099], [8.83, -16.047, 21.493], [7.031, -17.097, 21.901], [8.839, -16.051, 23.636], [7.065, -15.027, 25.92], [6.982, -14.981, 19.653], [5.241, -13.974, 24.142], [7.023, -12.924, 21.535], [5.238, -13.972, 21.979], [7.049, -12.938, 23.686], [5.238, -11.891, 25.939], [5.242, -11.9, 19.726], [12.439, -20.212, 24.12], [14.257, -19.18, 21.54], [12.441, -20.216, 21.944], [14.242, -19.171, 23.689], [12.42, -18.118, 25.912], [12.509, -18.174, 19.63], [10.637, -17.089, 24.087], [12.454, -16.066, 21.503], [10.644, -17.094, 21.895], [12.438, -16.047, 23.642], [10.644, -15.009, 25.893], [10.616, -15.038, 19.586], [8.847, -13.973, 24.098], [10.638, -12.925, 21.49], [8.84, -13.963, 21.899], [10.649, -12.933, 23.629], [8.871, -11.908, 25.919], [8.77, -11.823, 19.618], [7.045, -10.854, 24.14], [8.828, -9.803, 21.532], [7.043, -10.854, 21.976], [8.853, -9.818, 23.685], [7.042, -8.772, 25.939], [7.046, -8.774, 19.74], [14.242, -17.088, 24.119], [16.064, -16.058, 21.54], [14.246, -17.088, 21.943], [16.049, -16.052, 23.69], [14.222, -14.996, 25.911], [14.34, -15.026, 19.603], [12.443, -13.969, 24.079], [14.264, -12.942, 21.488], [12.446, -13.974, 21.868], [14.237, -12.926, 23.636], [12.446, -11.892, 25.892], [12.451, -11.899, 19.526], [3.15, -11.192, 17.02], [-0.443, -9.09, 17.06], [-4.063, -7.027, 17.027], [4.486, -8.849, 17.076], [0.908, -6.75, 17.002], [-2.696, -4.702, 17.076], [5.852, -6.484, 17.078], [2.247, -4.433, 16.998], [-1.331, -2.337, 17.078], [7.212, -4.152, 17.022], [3.594, -2.095, 17.055], [0.002, 0.01, 17.029], [0.666, -11.306, 16.279], [-2.919, -9.236, 16.281], [4.28, -13.395, 16.282], [2.028, -8.976, 16.278], [-1.581, -6.892, 16.28], [5.635, -11.048, 16.29], [3.396, -6.641, 16.276], [-0.241, -4.541, 16.277], [6.982, -8.713, 16.299], [4.734, -4.293, 16.278], [1.122, -2.207, 16.279], [8.332, -6.377, 16.291], [2.478, -12.353, 14.764], [-1.126, -10.273, 14.764], [-4.73, -8.192, 14.764], [3.829, -10.013, 14.764], [0.225, -7.932, 14.764], [-3.378, -5.852, 14.764], [5.18, -7.672, 14.764], [1.577, -5.592, 14.764], [-2.027, -3.511, 14.764], [6.532, -5.332, 14.764], [2.928, -3.251, 14.764], [-0.676, -1.17, 14.764], [5.406, -3.121, 13.979], [1.802, -1.04, 13.979], [9.009, -5.201, 13.979], [1.351, -10.143, 13.979], [-2.252, -8.062, 13.979], [4.955, -12.223, 13.979], [2.703, -7.802, 13.979], [-0.901, -5.722, 13.979], [6.306, -9.883, 13.979], [4.054, -5.462, 13.979], [0.45, -3.381, 13.979], [7.658, -7.542, 13.979], [7.207, -4.161, 12.399], [3.604, -2.081, 12.399], [0.0, 0.0, 12.399], [3.153, -11.183, 12.399], [-0.45, -9.102, 12.399], [-4.054, -7.022, 12.399], [4.505, -8.842, 12.399], [0.901, -6.762, 12.399], [-2.703, -4.681, 12.399], [5.856, -6.502, 12.399], [2.252, -4.421, 12.399], [-1.351, -2.341, 12.399], [4.73, -4.291, 11.613], [1.126, -2.211, 11.613], [8.333, -6.372, 11.613], [0.676, -11.313, 11.613], [-2.928, -9.232, 11.613], [4.279, -13.394, 11.613], [2.027, -8.972, 11.613], [-1.577, -6.892, 11.613], [5.631, -11.053, 11.613], [3.378, -6.632, 11.613], [-0.225, -4.551, 11.613], [6.982, -8.712, 11.613], [6.532, -5.332, 10.04], [2.928, -3.251, 10.04], [-0.676, -1.17, 10.04], [2.478, -12.353, 10.04], [-1.126, -10.273, 10.04], [-4.73, -8.192, 10.04], [3.829, -10.013, 10.04], [0.225, -7.932, 10.04], [-3.378, -5.852, 10.04], [5.18, -7.672, 10.04], [1.577, -5.592, 10.04], [-2.027, -3.511, 10.04], [4.054, -5.462, 9.256], [0.45, -3.381, 9.256], [7.658, -7.542, 9.256], [5.406, -3.121, 9.256], [1.802, -1.04, 9.256], [9.009, -5.201, 9.256], [1.351, -10.143, 9.256], [-2.252, -8.062, 9.256], [4.955, -12.223, 9.256], [2.703, -7.802, 9.256], [-0.901, -5.722, 9.256], [6.306, -9.883, 9.256], [5.856, -6.502, 7.716], [2.252, -4.421, 7.716], [-1.351, -2.341, 7.716], [7.207, -4.161, 7.716], [3.604, -2.081, 7.716], [0.0, 0.0, 7.716], [3.153, -11.183, 7.716], [-0.45, -9.102, 7.716], [-4.054, -7.022, 7.716], [4.505, -8.842, 7.716], [0.901, -6.762, 7.716], [-2.703, -4.681, 7.716], [3.378, -6.632, 6.985], [-0.225, -4.551, 6.985], [6.982, -8.712, 6.985], [4.73, -4.291, 6.985], [1.126, -2.211, 6.985], [8.333, -6.372, 6.985], [0.676, -11.313, 6.985], [-2.928, -9.232, 6.985], [4.279, -13.394, 6.985], [2.027, -8.972, 6.985], [-1.577, -6.892, 6.985], [5.631, -11.053, 6.985]]}}], "notes_on_the_results": {"known_limit": "For monolayer ZrNCl on Ru(10-10), the barriers depend on where in the sheet its HSE06 edges are lined up. If r²SCAN+rVV10's potential is read at the face that is away from the contact, in place of the innermost atoms, the electron barrier is about 0.10 eV higher, and the hole barrier as much lower, which is 4% of the sheet's gap. Which reading is the better is untested here, so that is an uncertainty, and not a correction. Both come from the same runs of our DFT code, and differ because the contact doesn't shift the potential evenly through the sheet.", "notes": ["in the slab's own method the sheet's conduction edge lies at −0.17 eV from the Fermi level, so with 0.1 eV of smearing electrons enter that band and hold the Fermi level there; the electron barrier uses HSE06's edge with its spin–orbit shift, which lies at +0.26 eV from that one", "some of the sheet's atoms lie about a bond's length from the contact's, so mixed states may lie in its gap"]}, "run_times": ["starting structure from the learned potential PET-MAD, 2 runs (168 to 192 atoms): 132 s each on 16 vCPUs (AMD EPYC).", "r²SCAN+rVV10 relaxation in our DFT code, 2 runs (168 to 192 atoms): 1,829 to 2,141 s each on 60 vCPUs (AMD EPYC, Intel Xeon).", "r²SCAN+rVV10 single point in our DFT code, 2 runs (168 to 192 atoms): 215 to 363 s each on 60 vCPUs (AMD EPYC).", "r²SCAN+rVV10 single points on the whole and its two parts in our DFT code, 2 runs (168 to 192 atoms): 390 to 916 s each on 60 vCPUs (Intel Xeon)."]}